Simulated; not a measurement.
{"formula": "B2AsP", "space_group": "I-42d", "property": "band gap under pressure", "method": {"name": "r²SCAN, from cells of slightly less and more volume with the shape and atoms relaxed, at 0 K", "program": "dft", "known_error": "In our tests of r²SCAN on nine mostly stiff crystals without moments, the gap's dE/d ln V was on average 1.0 eV from the measured one and its dE/dP 7 meV per GPa, though a soft crystal's error per GPa can be many times that."}, "notes": ["The remaining notes are on the crystal's structure and ground state.", "The gap in r²SCAN is typically 20 to 30% too narrow, by our tests."], "caution": "Some of these results are doubtful; see the notes after them.", "structure": {"cell": {"a": 4.659, "c": 9.305}, "sites": [["B", "8d", 0.2684, 0.25, 0.125], ["As", "4a", 0, 0, 0], ["P", "4b", 0, 0, 0.5]], "relaxed_in": "r²SCAN", "starting_structure": "a calculated one from the Alexandria database"}, "values": {"gap_slope_with_pressure_meV_per_GPa": -5.7, "gap_slope_with_log_volume_eV": 0.88, "least_direct_gap_slope_with_log_volume_eV": 1.16, "hydrostatic_bulk_modulus_GPa": 155}, "ground_state": {"method": "r²SCAN", "program": "dft", "energy_above_hull_meV_per_atom": 17, "band_gap_eV": 1.36, "magnetic_order": "none"}, "notes_on_the_results": {"notes": ["With 2% less and more volume (steps of 0.02 in ln V), and the shape and atoms relaxed, the pressure changes by +3.23 and −2.99 GPa, which is a bulk modulus of 155 GPa. Each 1% of volume changes a by 0.34% and c by 0.33%.", "The r²SCAN gap changes by −18 meV when squeezed and by +17 meV when stretched, so dE/d ln V is 0.88 eV and dE/dP is −5.7 meV per GPa.", "The least direct gap changes by −24 meV when squeezed and by +23 meV when stretched, so its dE/d ln V is 1.16 eV and its dE/dP is −7.5 meV per GPa.", "A slope of under 1 eV in the volume is within the method's error, so even its sign is unsure."]}, "run_times": {"this_property": ["r²SCAN relaxation in a fixed cell, 5 runs (8 atoms, 400 k-points, 1 step): 6 to 9 s each on 4 vCPUs (AMD EPYC), summing to 39 s.", "r²SCAN single point with band energies, 3 runs (8 atoms, 5×5×5 k-mesh, bands at 41 k-points): 4 to 6 s each on 4 vCPUs (AMD EPYC), summing to 16 s.", "Together these used 3.7 vCPU-minutes."]}}